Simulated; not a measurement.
{"title": "Surface group's replacement, on hydroxylated α-Al₂O₃(0001), with 15.3 bridging OH per nm²: tBuOH replaces a surface OH with OtBu, releasing H₂O", "sort": "surface group's replacement", "process": "Steps of this sort occur in a surface's treatment before or during atomic layer deposition. These molecules and this surface are one of many combinations that were calculated for comparison, and need not be a working process.", "equation": "OH* + tBuOH → OtBu* + H₂O", "notation": "A star marks what is bound to the surface.", "surface": "hydroxylated α-Al₂O₃(0001), with 15.3 bridging OH per nm²", "molecules": ["tBuOH, tert-butanol", "H₂O, water"], "series": [{"series": "on several surfaces: tBuOH replaces a surface OH with OtBu, releasing H₂O", "what_changes": "the surface", "here": "hydroxylated α-Al₂O₃(0001), with 15.3 bridging OH per nm²"}, {"series": "on hydroxylated α-Al₂O₃(0001), with 15.3 bridging OH per nm²: HY replaces a surface OH with Y, releasing H₂O", "what_changes": "the molecule HY", "here": "tBuOH"}], "method": {"slab": "The slab was cut from the bulk crystal, with 4 Al–O₃–Al layers, of which the lowest is held. Each outer Al was replaced by three H. Its back is bare and relaxed. The cell has r²SCAN+rVV10's own lattice constants. For this record DFT relaxed all but the 35 held atoms of the slab's 154 (Al₄₉H₂₁O₈₄), in a periodic cell of 12.58 by 12.58 Å at 120° (1.37 nm²) that is 25 Å high. Any DFT that went into making the slab beforehand, as for its lattice constants, was done in our DFT code, another plane-wave PAW code.", "dft": "Plane-wave PAW DFT in VASP 6.6.1, with a cutoff of 500 eV, the Γ point alone, Gaussian smearing of 0.01 eV and a dipole correction. Each gas is one molecule in a box, at the same cutoff. The PAW datasets are VASP's Al, C_GW_new, H_GW and O_GW_new, whose projectors are applied in real space on slabs. Structures were converged on r²SCAN+rVV10's own forces, to 0.03 eV/Å unless a doubt says otherwise, by our optimiser, in which a learned potential only chooses the next point. Each energy is then a single point from a fresh start, with its total moment held at a whole number. Where a closed shell on a slab had orbitals that polarise easily, or a narrow gap, a start with opposed moments was tried too, and a triplet if that won, if the gap was narrow or, in r²SCAN+rVV10, if one atom had filled and empty levels close together. A molecule with a small gap was tried at other total moments. Other methods began from r²SCAN+rVV10's moments, and on a slab kept an open shell's total. The lowest state is given, and that search can miss a lower one. The values in HSE06-D3(BJ), rev-vdW-DF2 and RPBE are such single points on r²SCAN+rVV10's structures, and not those methods' own minima or saddles. RPBE has no dispersion term, so can put a state that dispersion binds, as it does a large adsorbed molecule, far too high. Short launches in RPBE start each run, seed its spins, and print the charges of r²SCAN+rVV10's orbitals, which they then hold still. Their energies and forces, of which VASP can warn, aren't used.", "search": "Paths were searched with the potential PET-MAD (PET-MAD-S 1.6, learned from r²SCAN without spin), with D3(BJ) added. From 8 choices of reacting atoms it relaxed 220 poses with the bonds half made, tried to climb from 34 of them to saddles, and drove the bonds from 20 other starts, and found 30 paths, repeats included. The choices were of these sorts: in place of an OH bonded to two Al, with the molecule's hydrogen going straight to the OH; in place of an OH bonded to two Al, with the molecule's proton passed on by an OH bonded to two Al. A second learned potential made 173 further searches for saddles and relaxed 200 poses of the adsorbed gas. 7 of the lowest paths were then tried in DFT. The record gives one that runs downhill from the gas if there is one, and otherwise the lowest, preferring those without side reactions. Each saddle has a negative curvature in DFT, and was followed down on both sides. A lower path, or another reaction altogether, may exist. Any barrier between the gas and the path's start wasn't searched for in DFT.", "zero_point_terms": "They are harmonic, from the vibrations of 18 atoms at and around the reacting bonds, with all the others held. Each is for r²SCAN+rVV10's own states, and needn't suit a method whose value is between others. None is given for a value whose free molecule isn't wholly among those atoms. DFT's are from central differences of 0.03 Å, which soften the turning of an X–H, so that a free H₂'s or HF's reads up to about 200i cm⁻¹. "}, "known_errors": ["This sort of step hasn't been checked against measurements. Where 17 of our saddles' energies from the gas were set against experiments, mostly for small molecules on silicon and metals, r²SCAN+rVV10 was off by 0.38 eV on average (70% of their mean size), and too low in 16. On the same structures the error was 0.30 eV (55%) in rev-vdW-DF2, 0.28 eV (51%) in RPBE. These checks, and any counts of repeated searches, are from calculations in our DFT code, another code. On our DFT code's structures for 81 cases, VASP's barriers and energies differed from that code's by a mean 0.016 eV in r²SCAN+rVV10 (1.4% of their mean size), by 0.009 eV or less in HSE06-D3(BJ) and RPBE (under 1%), and by 0.031 eV in rev-vdW-DF2 (3%). In the 38 quickest of 64 cases that were repeated whole, r²SCAN+rVV10's values differed by a median 0.013 eV (1%). But three of those searches ended with another path or site, and had values up to fourfold, or 1.5 eV, apart.", "In 97 random steps of this kind, searched with one potential, a second search with twice the tries found a path more than 0.1 eV lower, or one with no barrier, in 16, where barriers averaged 0.9 eV. Three slower ones hadn't ended, and neither search can find a mechanism that wasn't among its routes.", "In our DFT code, a finer k-mesh moved barriers and reaction energies by under 0.01 eV on average (under 1%), and by 0.17 eV at most.", "Energies are electronic ones, extrapolated to no smearing, with no zero-point, thermal or entropy terms and no spin–orbit coupling. They hold for this slab and coverage, and the slab's size wasn't varied for this case."], "doubts": ["Some of these results are doubtful; see the notes after them."], "reacting_bonds": {"site_and_mechanism": "in place of an OH bonded to two Al, with the molecule's proton passed on by an OH bonded to two Al", "bonds_to_form": ["Al110–O159", "H169–O128", "H151–O114"], "bonds_to_break": ["O159–H169", "O128–H151"], "bonds_free_to_break_or_stay": ["Al100–O114", "Al110–O114"]}, "outcome": "Two saddles were found on the path. The path's largest rise is from the adsorbed complex to the products apart.", "values": [{"quantity": "barrier", "definition": "The energy of saddle 1 less that of the adsorbed complex. It's the path's largest rise from a minimum to a later saddle. The path itself starts 0.16 eV above the latter, and no barrier between those two was calculated.", "eV": null}, {"quantity": "saddle's energy from the gas", "definition": "The energy of saddle 1 less that of the reactants apart. It's negative where the saddle lies below the gas's level.", "eV": null}, {"quantity": "reverse barrier", "definition": "The energy of saddle 1 less that of the path's end. It's the largest such rise on the way back from the path's end.", "eV": null}, {"quantity": "largest rise", "definition": "Each method's own largest rise from one state to a later one, between the reactants and the products, among the states that it calculated. In r²SCAN+rVV10 it's from the adsorbed complex to the products apart.", "eV": null}, {"quantity": "adsorption energy", "definition": "The energy of the adsorbed complex less that of the reactants apart. It's negative where the gas binds, before it reacts. Only places near the reacting sites were searched.", "eV": {"r²SCAN+rVV10": -0.87, "HSE06-D3(BJ)": -0.88, "rev-vdW-DF2": -0.82, "RPBE": -0.12}, "agreement": "The slab's 3 methods with dispersion agree on the sign, and span 0.06 eV, or 7% of r²SCAN+rVV10's value. RPBE, without dispersion, has the same sign as r²SCAN+rVV10."}, {"quantity": "reaction energy"}, {"quantity": "reaction energy to the lowest product found"}, {"quantity": "reaction energy before anything leaves"}, {"quantity": "desorption energy of what leaves"}], "notes": ["Where two minima follow each other on the path, the saddle between them wasn't located. They can differ in conformation or in bonding.", "No rate is given, since the barrier or the vibrations that were calculated don't support one.", "HSE06-D3(BJ)'s exact exchange is on VASP's coarser grid (PRECFOCK = Fast). "], "states": {"about": "All of these are r²SCAN+rVV10's, unless a key names another method. An atom's number is its place in the cell, and a bonded neighbour is any atom within about 1.3 times the sum of the covalent radii, which at a saddle can be a mere contact. Energies count from the surface before the step, with any arriving gas far away. An imaginary wavenumber is from DFT's curvature along a direction that the optimiser's model gave, so its size is roughly a lower limit. Stiff vibrations are the harmonic ones above 1300 cm⁻¹, of the atoms around the reacting bonds alone. A slab's gap and edges are those of the whole thin slab at its k-points, surface states and underside included, so they aren't the material's own. Where a molecule has no bound empty level, its LUMO is a state of its box. The dipole is the whole cell's, and is positive where its positive end is on top. Bader's charges are from VASP's smooth valence density, in basins that critic2 found, and in tests lay up to 0.23 e from those of our DFT code (about 6% of Si's, and 10% of H's). ", "in_order": [{"state": "the surface before the step", "is": "a minimum", "lengths_Å": {"H151–O114": 2.75, "O128–H151": 0.97, "Al100–O114": 1.94, "Al110–O114": 1.83}, "stiff_vibrations_per_cm": [3583, 3807], "bonded_neighbours_Å": {"Al100": "O92 1.89, O86 1.89, O81 1.89, O128 1.92, O121 1.93, O114 1.94", "Al110": "O129 1.82, O124 1.82, O114 1.83, O93 1.91, O89 1.94, O81 1.95", "O114": "H135 0.96, Al110 1.83, Al100 1.94", "O128": "H151 0.97, Al109 1.82, Al100 1.92", "H151": "O128 0.97"}, "bader_charges_e": {"Al100": 2.52, "Al110": 2.51, "O114": -1.45, "O128": -1.53, "H151": 0.68}, "gap_eV": {"r²SCAN+rVV10": 4.97, "HSE06-D3(BJ)": 5.65}, "band_edges_from_the_vacuum_eV": {"r²SCAN+rVV10": {"highest_filled": -5.57, "lowest_empty": -0.6}, "HSE06-D3(BJ)": {"highest_filled": -6.32, "lowest_empty": -0.67}}, "dipole_e_Å": 0.85}, {"state": "the arriving gas", "is": "a molecule of C₄H₁₀O", "lengths_Å": {"O159–H169": 0.96}, "stiff_vibrations_per_cm": [1325, 3769], "bonded_neighbours_Å": {"O159": "H169 0.96, C156 1.44", "H169": "O159 0.96"}, "bader_charges_e": {"O159": -1.18, "H169": 0.61}, "homo_lumo_gap_eV": {"r²SCAN+rVV10": 6.19, "HSE06-D3(BJ)": 6.8}}, {"state": "the adsorbed complex", "is": "a minimum off the path, the lowest that was found with the gas whole, which may lie at another site", "energy_eV": -0.87, "lengths_Å": {"O159–H169": 1.0, "H169–O128": 1.62, "O159–H135": 1.95}, "stiff_vibrations_per_cm": [1512, 3062, 3523, 3667], "bonded_neighbours_Å": {"O128": "H151 0.98, Al109 1.82, Al100 1.96", "H135": "O114 0.97", "O159": "H169 1.00, C156 1.43", "H169": "O159 1.00"}, "bader_charges_e": {"O128": -1.51, "H135": 0.67, "O159": -1.24, "H169": 0.65, "sum over the atoms from the gas": -0.02}, "gap_eV": {"r²SCAN+rVV10": 4.95, "HSE06-D3(BJ)": 5.62}, "dipole_e_Å": 0.85}, {"state": "the path's start", "is": "a minimum", "energy_eV": -0.71, "lengths_Å": {"Al110–O159": 3.53, "H169–O128": 2.69, "H151–O114": 2.63, "O159–H169": 0.99, "O128–H151": 0.96, "Al100–O114": 1.9, "Al110–O114": 1.8}}, {"state": "saddle 1", "is": "a saddle", "lengths_Å": {"Al110–O159": 1.87, "H169–O128": 1.24, "H151–O114": 2.64, "O159–H169": 1.22, "O128–H151": 0.98, "Al100–O114": 1.89, "Al110–O114": 1.74}, "angles_deg": {"H169–O159–Al110": 93, "O114–Al110–O159": 87, "O159–H169–O128": 164, "H151–O128–H169": 95, "O128–H151–O114": 87, "Al100–O114–H151": 66, "Al110–O114–H151": 99}, "imaginary_wavenumber_per_cm": 723, "stiff_vibrations_per_cm": [1535, 1640, 3560, 3748], "bonded_neighbours_Å": {"Al100": "O81 1.75, O86 1.78, O92 1.86, O114 1.89, O121 2.03", "Al110": "O124 1.71, O114 1.74, O129 1.74, O159 1.87", "O114": "H135 0.96, Al110 1.74, Al100 1.89", "O128": "H151 0.98, H169 1.24, Al109 1.96", "H151": "O128 0.98", "O159": "H169 1.22, C156 1.45, Al110 1.87", "H169": "O159 1.22, O128 1.24"}, "bader_charges_e": {"Al100": 2.5, "Al110": 2.49, "O114": -1.49, "O128": -1.43, "H151": 0.65, "O159": -1.31, "H169": 0.64}, "gap_eV": {"r²SCAN+rVV10": 4.22, "HSE06-D3(BJ)": 4.91}, "dipole_e_Å": 1.13, "other_bonds_since_the_reactants": "O81–Al110, O89–Al110, O93–Al110 and Al100–O128 parted"}, {"state": "intermediate 1", "is": "a minimum", "energy_eV": 1.18, "lengths_Å": {"Al110–O159": 1.72, "H169–O128": 1.0, "H151–O114": 2.17, "O159–H169": 3.44, "O128–H151": 0.97, "Al100–O114": 1.96, "Al110–O114": 1.76}, "other_bonds_since_the_reactants": "O81–Al110, O89–Al110, O93–Al110 and Al100–O128 parted"}, {"state": "intermediate 2", "is": "a minimum", "energy_eV": 1.14, "lengths_Å": {"Al110–O159": 1.72, "H169–O128": 1.01, "H151–O114": 1.75, "O159–H169": 3.93, "O128–H151": 0.98, "Al100–O114": 1.98, "Al110–O114": 1.77}, "other_bonds_since_the_reactants": "O81–Al110, O89–Al110, O93–Al110 and Al100–O128 parted"}, {"state": "saddle 2", "is": "a saddle", "energy_eV": 1.34, "lengths_Å": {"Al110–O159": 1.71, "H169–O128": 0.99, "H151–O114": 1.46, "O159–H169": 4.15, "O128–H151": 1.05, "Al100–O114": 2.75, "Al110–O114": 1.75}, "angles_deg": {"H169–O159–Al110": 46, "O114–Al110–O159": 109, "O159–H169–O128": 97, "H151–O128–H169": 104, "O128–H151–O114": 161, "Al100–O114–H151": 58, "Al110–O114–H151": 111}, "stiff_vibrations_per_cm": [1669, 2298, 3340, 3868], "bonded_neighbours_Å": {"Al100": "O81 1.73, O86 1.78, O92 1.81, O121 1.89, O128 2.37", "Al110": "O159 1.71, O114 1.75, O129 1.75, O124 1.77", "O114": "H135 0.96, Al110 1.75", "O128": "H169 0.99, H151 1.05, Al109 1.93, Al100 2.37", "H151": "O128 1.05", "O159": "C156 1.40, Al110 1.71", "H169": "O128 0.99"}, "bader_charges_e": {"Al100": 2.49, "Al110": 2.49, "O114": -1.44, "O128": -1.47, "H151": 0.69, "O159": -1.41, "H169": 0.7}, "gap_eV": {"r²SCAN+rVV10": 4.35, "HSE06-D3(BJ)": 5.1}, "dipole_e_Å": 0.72, "other_bonds_since_the_reactants": "O81–Al110, O89–Al110, O93–Al110 and Al100–O128 parted"}, {"state": "the path's end", "is": "a minimum", "energy_eV": 1.05, "lengths_Å": {"Al110–O159": 1.7, "H169–O128": 0.97, "H151–O114": 1.0, "O159–H169": 3.97, "O128–H151": 2.52, "Al100–O114": 3.1, "Al110–O114": 1.83}, "stiff_vibrations_per_cm": [1681, 2916, 3053, 3659], "bonded_neighbours_Å": {"Al110": "O159 1.70, O129 1.75, O124 1.75, O114 1.83", "O114": "H151 1.00, H135 1.01, Al110 1.83", "O128": "H169 0.97, Al109 1.83, Al100 1.93", "H151": "O114 1.00", "O159": "C156 1.41, Al110 1.70", "H169": "O128 0.97"}, "bader_charges_e": {"Al100": 2.5, "Al110": 2.49, "O114": -1.45, "O128": -1.53, "H151": 0.71, "O159": -1.42, "H169": 0.68}, "gap_eV": {"r²SCAN+rVV10": 4.36, "HSE06-D3(BJ)": 5.11}, "dipole_e_Å": 0.78, "other_bonds_since_the_reactants": "O81–Al110, O89–Al110 and O93–Al110 parted"}, {"state": "the surface after the step", "is": "a minimum", "lengths_Å": {"Al110–O159": 1.7, "H169–O128": 0.96, "O159–H169": 4.23}, "stiff_vibrations_per_cm": [3774], "bonded_neighbours_Å": {"Al100": "O81 1.75, O92 1.84, O86 1.86, O121 1.87, O128 1.92", "O128": "H169 0.96, Al109 1.83, Al100 1.92", "O159": "C156 1.41, Al110 1.70", "H169": "O128 0.96"}, "bader_charges_e": {"Al100": 2.5, "Al110": 2.48, "O128": -1.52, "O159": -1.4, "H169": 0.67}, "gap_eV": {"r²SCAN+rVV10": 4.41, "HSE06-D3(BJ)": 5.19}, "band_edges_from_the_vacuum_eV": {"r²SCAN+rVV10": {"highest_filled": -5.26, "lowest_empty": -0.85}, "HSE06-D3(BJ)": {"highest_filled": -6.06, "lowest_empty": -0.87}}, "dipole_e_Å": 0.78, "other_bonds_since_the_reactants": "Al110–O117 formed, and O81–Al110, O89–Al110 and O93–Al110 parted"}, {"state": "the leaving gas", "is": "a molecule of H₂O", "lengths_Å": {"H151–O114": 0.96}, "stiff_vibrations_per_cm": [1635, 3783, 3885], "bonded_neighbours_Å": {"O114": "H151 0.96, H135 0.96", "H151": "O114 0.96"}, "bader_charges_e": {"O114": -1.23, "H151": 0.61}, "homo_lumo_gap_eV": {"r²SCAN+rVV10": 7.2, "HSE06-D3(BJ)": 7.96}}]}, "structures": {"about": "Positions in Å of the reacting groups and the atoms that hold them, with the vacuum along +z. The slab is periodic in its plane, so two bonded atoms may be printed a cell apart. The minima and saddles are r²SCAN+rVV10's.", "the path's start": "O81 2.96 6.34 10.44; O86 0.21 5.63 10.45; O89 3.81 8.74 10.46; O92 2.20 3.60 10.48; O93 1.31 8.27 10.45; Al100 1.78 5.22 11.39; Al109 3.59 3.15 11.70; Al110 2.69 7.80 11.71; O114 1.53 6.71 12.55; O121 0.64 4.33 12.64; O124 4.23 7.32 12.58; O128 3.20 4.68 12.56; O129 2.28 9.32 12.61; H135 1.66 6.51 13.48; H151 3.05 4.78 13.50; C155 3.24 6.16 17.25; C156 3.86 6.88 16.07; C157 5.36 6.61 15.96; C158 3.59 8.38 16.14; O159 3.21 6.36 14.90; H160 3.41 5.08 17.17; H161 2.16 6.33 17.28; H162 3.68 6.51 18.19; H163 5.53 5.53 15.93; H164 5.76 7.05 15.05; H165 5.89 7.01 16.82; H166 3.95 8.87 15.23; H167 2.51 8.57 16.21; H168 4.09 8.84 17.00; H169 3.62 6.83 14.13", "saddle 1": "O81 3.00 6.26 10.42; O86 0.13 5.64 10.39; O89 3.87 8.79 10.40; O92 2.21 3.62 10.53; O93 1.24 8.27 10.41; Al100 1.71 5.30 11.14; Al109 3.61 3.17 11.75; Al110 2.79 7.55 12.96; O114 1.42 6.56 12.52; O121 0.66 4.29 12.54; O124 4.42 7.25 12.54; O128 3.19 4.51 13.11; O129 2.37 9.24 12.85; H135 1.05 6.09 13.27; H151 2.29 4.22 13.36; C155 2.94 6.02 16.84; C156 3.67 6.75 15.73; C157 5.10 6.23 15.59; C158 3.67 8.25 15.97; O159 2.93 6.50 14.51; H160 2.91 4.94 16.63; H161 1.91 6.38 16.92; H162 3.43 6.17 17.80; H163 5.09 5.16 15.36; H164 5.63 6.76 14.79; H165 5.64 6.37 16.53; H166 4.18 8.78 15.16; H167 2.64 8.63 16.03; H168 4.18 8.49 16.91; H169 3.21 5.49 13.89", "the path's end": "O81 2.99 6.28 10.38; O86 0.22 5.67 10.46; O89 3.86 8.81 10.41; O92 2.20 3.54 10.44; O93 1.22 8.26 10.46; Al100 1.87 5.18 11.13; Al109 3.59 3.15 11.69; Al110 3.00 8.06 13.58; O114 1.45 7.09 13.54; O121 0.72 4.69 12.64; O124 4.26 7.25 12.69; O128 3.13 4.73 12.52; O129 2.34 9.44 12.74; H135 0.73 7.68 13.15; H151 1.22 6.12 13.38; C155 3.09 8.86 17.48; C156 3.88 9.13 16.19; C157 5.37 8.88 16.43; C158 3.65 10.58 15.74; O159 3.42 8.23 15.22; H160 3.23 7.82 17.78; H161 2.03 9.02 17.31; H162 3.42 9.51 18.29; H163 5.53 7.85 16.75; H164 5.93 9.04 15.50; H165 5.77 9.56 17.19; H166 4.23 10.78 14.83; H167 2.59 10.74 15.53; H168 3.96 11.28 16.51; H169 3.86 5.37 12.50"}, "notes_on_the_results": {"doubts": ["The old group bridged, but at the path's end O159 has no bond to Al100. ", "Another proposed path, which might be lower, came to nothing in DFT. It reacted in another way first.", "This path's product lies 1.5 eV above the lowest that was found in r²SCAN+rVV10, so the rise to it is this path's alone, and the step's may be far lower."]}, "run_times": ["search for the step's paths with the learned potential PET-MAD and D3(BJ) (169 atoms): 11,012 s on 16 vCPUs (AMD EPYC).", "first guesses at the step's saddles with the learned potential PET-MAD and D3(BJ) (169 atoms): 762 s on 16 vCPUs (AMD EPYC).", "searches for saddles and their ends with a learned potential, and not DFT, 3 runs (169 atoms): 26 to 336 s each on one shared H100.", "turning groups about their bonds, with no energies: 2 s on 4 vCPUs (AMD EPYC).", "relaxations with a learned potential, and not DFT, 2 runs (166 to 169 atoms): 40 to 43 s each on one shared H100.", "checks of the proposed structures with the learned potential PET-MAD and D3(BJ), 2 runs (169 atoms): 30 to 669 s each on 8 vCPUs (AMD EPYC, Intel Xeon).", "r²SCAN+rVV10 relaxation in VASP, with the learned potential PET-MAD choosing the steps, 12 runs (154 to 169 atoms): 344 to 1,163 s each on 32 vCPUs (AMD EPYC, Intel Xeon).", "r²SCAN+rVV10 single point in VASP, after a rough start in RPBE, 18 runs (154 to 169 atoms): 271 to 558 s each on 32 vCPUs (AMD EPYC, Intel Xeon).", "r²SCAN+rVV10 relaxation of a molecule in VASP, with the learned potential PET-MAD choosing the steps, 2 runs (3 to 15 atoms): 77 to 208 s each on 8 vCPUs (AMD EPYC, Intel Xeon).", "r²SCAN+rVV10 single point of a molecule in VASP, after a rough start in RPBE, 2 runs (3 to 15 atoms): 77 to 137 s each on 8 vCPUs (Intel Xeon).", "r²SCAN+rVV10 search for saddles and their ends in VASP, with the learned potential PET-MAD choosing the steps (169 atoms): 63,649 s on 32 vCPUs (AMD EPYC).", "search for the lowest product with the learned potential PET-MAD and D3(BJ) (169 atoms): 681 s on 16 vCPUs (AMD EPYC).", "rev-vdW-DF2 single point in VASP, after a rough start in RPBE, 7 runs (154 to 169 atoms): 279 to 440 s each on 16 vCPUs (AMD EPYC, Intel Xeon).", "RPBE single point in VASP, after a rough start in RPBE, 7 runs (154 to 169 atoms): 199 to 403 s each on 16 vCPUs (AMD EPYC, Intel Xeon).", "HSE06-D3(BJ) single point in VASP, after a rough start in RPBE, 7 runs (154 to 169 atoms): 641 to 1,594 s each on 32 vCPUs (AMD EPYC, Intel Xeon).", "rev-vdW-DF2 single point of a molecule in VASP, after a rough start in RPBE, 2 runs (3 to 15 atoms): 28 to 58 s each on 8 vCPUs (AMD EPYC, Intel Xeon).", "RPBE single point of a molecule in VASP, after a rough start in RPBE, 2 runs (3 to 15 atoms): 14 to 70 s each on 8 vCPUs (Intel Xeon).", "HSE06-D3(BJ) single point of a molecule in VASP, after a rough start in RPBE, 2 runs (3 to 15 atoms): 22 to 51 s each on 8 vCPUs (AMD EPYC, Intel Xeon).", "r²SCAN+rVV10 force constants by finite differences in VASP, 6 runs (154 to 169 atoms): 7,973 to 15,152 s each on 32 vCPUs (AMD EPYC, Intel Xeon).", "r²SCAN+rVV10 force constants by finite differences in VASP, 2 runs (3 to 15 atoms): 323 to 1,155 s each on 8 vCPUs (AMD EPYC, Intel Xeon)."]}